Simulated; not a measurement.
{"film": "porous organosilicate glass (SiCOH) with two methyl groups to three Si", "gas": "HCl", "bond": "Si–CH₃", "reaction": "Si–CH₃ + HCl → Si–Cl + CH₄", "method": "Plane-wave PAW DFT in VASP 6.6.1, at Γ, in fixed periodic cells with one molecule and no spin. The learned potential PET-MAD, with D3(BJ), proposed paths from each bond's roomiest sides, chose the bonds that DFT repeats, and chose the optimiser's steps. r²SCAN+rVV10 converged every minimum and saddle on its own forces at 400 eV, and relaxed down both sides of each saddle. Vibrations, and the energies that an outcome or a doubt quotes, are also at those settings. The other energies are single points at those structures, at 600 eV and with harder PAW datasets for most non-metals, in r²SCAN+rVV10, r²SCAN, rev-vdW-DF2 and PBE0-D3(BJ), of which the last three may prefer other structures. The top and the products were also tried as a triplet and with opposed spins, in r²SCAN+rVV10.", "cells": "The film is modelled by 5 periodic cells, with no surface, which were chosen from 12 for a low energy and a wide gap. Each was built from chosen groups, with no dangling bond, by Wooten, Winer and Weaire's bond switching on our own rough springs, at a chosen 1.12 g/cm³ and around a pore about 1 nm wide, so its chemistry is assumed, and a deposited film has more defects. The learned potential PET-MAD-S 1.6 then relaxed each, with or without a brief anneal, and kept whichever of 50 or more local disturbances lowered it, and r²SCAN+rVV10 relaxed it to zero stress. This record uses 3 of them, with their atoms relaxed again in VASP.", "atoms_in_a_cell": {"Si": 27, "C": 18, "O": 45, "H": 54}, "check_against_measurements": "These reactions missed our check against the literature, which is thin, and covers only H₂O and H₂ at Si–O, Ge–O, Si–Si and Si–N. With zero-point energies, r²SCAN+rVV10's lowest energies of reaction were 0.5 to 1.6 eV under four measured enthalpies, in silica, a sodium silicate and amorphous silicon, with one sign right. That mean error of 1.1 eV, or 530% of their size, misses both our first mark of 35% and the looser 0.3 eV that replaced it. Looking afterwards, we found each measured value between our lowest and typical ones, so these quickly made cells' most strained bonds are probably weaker than those that such measurements see. Only two of three measured orders were right, as H₂ came out harder to free from silicon than from its nitride. Two barriers met their mark of 25% on average, which says little: H₂'s release from silicon was 36% too high, and SiO₂'s typical barrier for H₂O matched a value that a model only extrapolates from the growth of cracks.", "known_errors": "In 14 such reactions of small molecules, all four functionals put the top too low against CCSD(T), by 0.16 to 0.23 eV on average (12 to 18%). So their agreement doesn't bound the error, and a rate may be 10³ to 10⁴ times too high at 25 °C, though tunnelling would raise the true one. Their energies of reaction were 0.03 to 0.05 eV off (4 to 8%). At 26 bonds in films, none of them a sulphide or selenide, our second DFT code agreed in r²SCAN+rVV10 to about 0.01 eV (1 to 2%). So did a 2×2×2 mesh, but for In₂O₃ and silicon's Si–Si, where it was 0.05 to 0.08 eV higher (3 to 13%). The search can miss the molecule's lowest pose near a bond, which leaves a barrier too low. The rest is by the learned potential. In a cell twice as wide, tops moved by 0.05 eV on average (3%) and products by 0.08 eV (13%), mostly down. The choice of random bonds leaves a typical value unsure by about 0.2 eV (11% of a top, and 27% of an energy of reaction), and a lowest value depends on these cells' few most strained bonds. In eight cases of silicon's compounds with no metal, a search with twice the effort moved no lowest or median top or energy of reaction by over 0.07 eV (7% of their mean size).", "definitions": "The molecule H–Y splits across one of the film's bonds M–X, to give M–Y and X–H. Here M is Si, X is C, and Y is the molecule's Cl. Energies over the free gas include the strain of making room in a cell of fixed volume, which a surface would spare, and which can outweigh the bonds' own energies in a dense film or for a large molecule. The molecule reacts alone, inside the film. A second molecule, a surface, a charge or a radical can lower the barrier greatly. Other reactions, as where H goes to an atom that isn't bonded to M, weren't searched, and may be easier or end lower. These products too may lie lower once they have moved further apart. The top is the path's highest saddle, and the barrier counts from the lowest minimum found before it, which is usually the intact molecule near the bond or bound to M. Its way through the film to that minimum isn't included, and may be the slower step. The potential also proposed other forms of the molecule and of the products near the path's two ends, and the ways between those and the path weren't followed. The energy of reaction is that of the products' lowest form found, with the molecule that leaves taken to the gas. Where the film relaxed lower once the gas was taken away, energies count from that. Rates are for one bond, by harmonic transition-state theory, with no tunnelling or back reaction. Only the molecule, M, X and X's own H vibrate, none more softly than 60 cm⁻¹. A prefactor goes with the barrier as given, and so holds the zero-point term. The rate at 1 bar is the rate once there times the chance that a molecule is there, in equilibrium with an ideal gas, and free energies have each gas at 1 bar. The film needn't last at these temperatures.", "search": "The cells have 54 such bonds. The potential searched 24 at random, and 24 more whose tops or products were their cell's lowest in a quicker look at the rest. At the random ones it found a saddle at 24. Those counts aren't DFT's.", "summary_eV": {"the lowest top over the free gas": {"r²SCAN+rVV10": 1.42, "r²SCAN": 1.6, "rev-vdW-DF2": 1.43, "PBE0-D3(BJ)": 1.5}, "the barrier at the bond with the lowest top": {"r²SCAN+rVV10": 1.84, "r²SCAN": 1.85, "rev-vdW-DF2": 1.86, "PBE0-D3(BJ)": 1.93}, "the lowest energy of reaction": {"r²SCAN+rVV10": -1.11, "r²SCAN": -1.12, "rev-vdW-DF2": -1.03, "PBE0-D3(BJ)": -1.05}, "a typical top over the free gas": {"r²SCAN+rVV10": 1.64, "r²SCAN": 1.83, "rev-vdW-DF2": 1.65, "PBE0-D3(BJ)": 1.73, "note": "It's over 3 bonds."}, "a typical barrier": {"r²SCAN+rVV10": 2.01, "r²SCAN": 2.03, "rev-vdW-DF2": 2.0, "PBE0-D3(BJ)": 2.09, "note": "It's over 3 bonds."}, "a typical energy of reaction": {"r²SCAN+rVV10": -1.02, "r²SCAN": -1.03, "rev-vdW-DF2": -0.94, "PBE0-D3(BJ)": -0.97, "note": "It's over 3 bonds."}}, "methods_agree_on": {"the sign of the lowest energy of reaction": true, "the sign of a typical energy of reaction": true, "the order of the bonds' tops": true, "the order of their energies of reaction": true}, "bonds": [{"cell": 1, "atoms_M_and_X": [18, 43], "chosen_for": "being typical", "outcome": "The path has one saddle. The barrier counts from another minimum of the molecule's, which lies 0.08 eV under the path's start.", "over_the_free_gas_and_the_bare_film_eV": {"before the top": {"r²SCAN+rVV10": -0.4, "r²SCAN": -0.26, "rev-vdW-DF2": -0.39, "PBE0-D3(BJ)": -0.4}, "top": {"r²SCAN+rVV10": 1.62, "r²SCAN": 1.82, "rev-vdW-DF2": 1.63, "PBE0-D3(BJ)": 1.69}, "products": {"r²SCAN+rVV10": -0.94, "r²SCAN": -0.95, "rev-vdW-DF2": -0.85, "PBE0-D3(BJ)": -0.88}}, "barrier_eV": {"r²SCAN+rVV10": 2.01, "r²SCAN": 2.08, "rev-vdW-DF2": 2.02, "PBE0-D3(BJ)": 2.09}, "r²SCAN+rVV10": {"zero-point_energies_to_add_eV": {"before the top": 0.05, "top": 0.05, "products": 0.08}, "top's_imaginary_wavenumber_with_the_rest_of_the_film_held_per_cm": 300, "bare_film": {"M's_neighbours_Å": "O 1.63, O 1.63, O 1.63, C 1.83", "X's_neighbours_Å": "H 1.09, H 1.09, H 1.10, Si 1.83", "angles_at_X_from_M_degrees": [110, 111, 111], "distances_Å": {"M–X": 1.83}, "Bader_charges": {"M": 3.16, "X": -0.76}, "gap_at_Γ_eV": {"r²SCAN+rVV10": 6.24, "PBE0-D3(BJ)": 7.77}}, "before the top": {"distances_Å": {"M–X": 1.83, "M–Y": 6.19, "Y–H": 1.3, "X–H": 4.06}, "Bader_charges": {"M": 3.16, "X": -0.75, "Y": -0.41, "H": 0.38}, "Y's_neighbours_Å": "H 1.30", "gap_at_Γ_eV": {"r²SCAN+rVV10": 6.26, "PBE0-D3(BJ)": 7.83}}, "top": {"distances_Å": {"M–X": 2.14, "M–Y": 2.62, "Y–H": 1.83, "X–H": 1.22}, "Bader_charges": {"M": 3.17, "X": -0.59, "Y": -0.69, "H": 0.17}, "gap_at_Γ_eV": {"r²SCAN+rVV10": 4.92, "PBE0-D3(BJ)": 6.34}}, "products": {"distances_Å": {"M–Y": 2.02}, "Bader_charges": {"M": 3.2, "Y": -0.76}, "Y's_neighbours_Å": "Si 2.02", "gap_at_Γ_eV": {"r²SCAN+rVV10": 6.2, "PBE0-D3(BJ)": 7.72}}, "atoms_about_M_at_the_top_Å": "Si(M) 0.00 0.00 0.00; O 0.28 0.90 -1.29; O 0.74 -1.42 0.04; O 0.67 0.91 1.18; H(H) -1.72 -0.47 0.14; C(X) -1.66 -0.23 1.34; H -0.97 -0.76 2.00; H -1.83 0.80 1.64; Cl(Y) -1.81 -1.02 -1.60; H -2.60 -0.80 1.34", "rates": {"25 °C": {"log10_prefactor_per_s": 12.0, "log10_rate_once_there_per_s": -22.0, "log10_rate_at_1_bar_per_s": -22.7, "its_range_over_the_methods": [-26.2, -22.7], "free_energy_of_reaction_eV": -0.83}, "400 °C": {"log10_prefactor_per_s": 11.9, "log10_rate_once_there_per_s": -3.2, "log10_rate_at_1_bar_per_s": -7.1, "its_range_over_the_methods": [-8.6, -7.1], "free_energy_of_reaction_eV": -0.78}, "900 °C": {"log10_prefactor_per_s": 11.8, "log10_rate_once_there_per_s": 3.2, "log10_rate_at_1_bar_per_s": -1.7, "its_range_over_the_methods": [-2.6, -1.7], "free_energy_of_reaction_eV": -0.68}}}}, {"cell": 1, "atoms_M_and_X": [22, 38], "chosen_for": "low products", "outcome": "The path has one saddle. The barrier counts from another minimum of the molecule's, which lies 0.06 eV under the path's start.", "over_the_free_gas_and_the_bare_film_eV": {"before the top": {"r²SCAN+rVV10": -0.41, "r²SCAN": -0.25, "rev-vdW-DF2": -0.4, "PBE0-D3(BJ)": -0.43}, "top": {"r²SCAN+rVV10": 1.61, "r²SCAN": 1.77, "rev-vdW-DF2": 1.63, "PBE0-D3(BJ)": 1.71}, "products": {"r²SCAN+rVV10": -1.08, "r²SCAN": -1.1, "rev-vdW-DF2": -1.0, "PBE0-D3(BJ)": -1.03}}, "barrier_eV": {"r²SCAN+rVV10": 2.02, "r²SCAN": 2.02, "rev-vdW-DF2": 2.04, "PBE0-D3(BJ)": 2.14}, "r²SCAN+rVV10": {"zero-point_energies_to_add_eV": {"before the top": 0.05, "top": 0.06, "products": 0.08}, "top's_imaginary_wavenumber_with_the_rest_of_the_film_held_per_cm": 285, "bare_film": {"M's_neighbours_Å": "O 1.62, O 1.62, O 1.63, C 1.84", "X's_neighbours_Å": "H 1.09, H 1.09, H 1.10, Si 1.84", "angles_at_X_from_M_degrees": [110, 111, 111], "distances_Å": {"M–X": 1.84}, "Bader_charges": {"M": 3.16, "X": -0.74}, "gap_at_Γ_eV": {"r²SCAN+rVV10": 6.24, "PBE0-D3(BJ)": 7.77}}, "before the top": {"distances_Å": {"M–X": 1.84, "M–Y": 4.49, "Y–H": 1.3, "X–H": 5.11}, "Bader_charges": {"M": 3.16, "X": -0.75, "Y": -0.38, "H": 0.36}, "Y's_neighbours_Å": "H 1.30", "gap_at_Γ_eV": {"r²SCAN+rVV10": 6.2, "PBE0-D3(BJ)": 7.74}}, "top": {"distances_Å": {"M–X": 2.25, "M–Y": 2.73, "Y–H": 1.85, "X–H": 1.21}, "Bader_charges": {"M": 3.17, "X": -0.44, "Y": -0.71, "H": 0.08}, "gap_at_Γ_eV": {"r²SCAN+rVV10": 4.83, "PBE0-D3(BJ)": 6.23}}, "products": {"distances_Å": {"M–Y": 2.05}, "Bader_charges": {"M": 3.21, "Y": -0.78}, "Y's_neighbours_Å": "Si 2.05", "gap_at_Γ_eV": {"r²SCAN+rVV10": 6.31, "PBE0-D3(BJ)": 7.85}}, "atoms_about_M_at_the_top_Å": "Si(M) 0.00 0.00 0.00; O 1.48 0.57 0.09; O -0.31 -1.55 -0.15; O -0.63 0.69 -1.33; H(H) -0.74 0.45 1.58; C(X) -1.57 1.18 1.10; H -1.26 2.10 0.61; H -2.40 0.68 0.59; Cl(Y) 0.33 -0.63 2.64; H -1.87 1.39 2.13; H 3.00 0.35 2.90", "rates": {"25 °C": {"log10_prefactor_per_s": 12.1, "log10_rate_once_there_per_s": -22.1, "log10_rate_at_1_bar_per_s": -22.6, "its_range_over_the_methods": [-25.2, -22.6], "free_energy_of_reaction_eV": -0.98}, "400 °C": {"log10_prefactor_per_s": 12.0, "log10_rate_once_there_per_s": -3.1, "log10_rate_at_1_bar_per_s": -6.8, "its_range_over_the_methods": [-8.0, -6.8], "free_energy_of_reaction_eV": -0.94}, "900 °C": {"log10_prefactor_per_s": 12.0, "log10_rate_once_there_per_s": 3.3, "log10_rate_at_1_bar_per_s": -1.4, "its_range_over_the_methods": [-2.1, -1.4], "free_energy_of_reaction_eV": -0.85}}}}, {"cell": 1, "atoms_M_and_X": [26, 45], "chosen_for": "a low top", "outcome": "The path has one saddle.", "over_the_free_gas_and_the_bare_film_eV": {"before the top": {"r²SCAN+rVV10": -0.39, "r²SCAN": -0.24, "rev-vdW-DF2": -0.39, "PBE0-D3(BJ)": -0.39}, "top": {"r²SCAN+rVV10": 1.44, "r²SCAN": 1.65, "rev-vdW-DF2": 1.46, "PBE0-D3(BJ)": 1.53}, "products": {"r²SCAN+rVV10": -1.08, "r²SCAN": -1.08, "rev-vdW-DF2": -0.97, "PBE0-D3(BJ)": -1.01}}, "barrier_eV": {"r²SCAN+rVV10": 1.83, "r²SCAN": 1.89, "rev-vdW-DF2": 1.85, "PBE0-D3(BJ)": 1.93}, "r²SCAN+rVV10": {"zero-point_energies_to_add_eV": {"before the top": 0.05, "top": 0.06, "products": 0.08}, "top's_imaginary_wavenumber_with_the_rest_of_the_film_held_per_cm": 248, "bare_film": {"M's_neighbours_Å": "O 1.62, O 1.62, O 1.63, C 1.84", "X's_neighbours_Å": "H 1.09, H 1.09, H 1.09, Si 1.84", "angles_at_X_from_M_degrees": [111, 111, 112], "distances_Å": {"M–X": 1.84}, "Bader_charges": {"M": 3.16, "X": -0.8}, "gap_at_Γ_eV": {"r²SCAN+rVV10": 6.24, "PBE0-D3(BJ)": 7.77}}, "before the top": {"distances_Å": {"M–X": 1.83, "M–Y": 3.94, "Y–H": 1.3, "X–H": 3.23}, "Bader_charges": {"M": 3.15, "X": -0.75, "Y": -0.39, "H": 0.37}, "Y's_neighbours_Å": "H 1.30", "gap_at_Γ_eV": {"r²SCAN+rVV10": 6.23, "PBE0-D3(BJ)": 7.8}}, "top": {"distances_Å": {"M–X": 2.19, "M–Y": 2.68, "Y–H": 1.89, "X–H": 1.2}, "Bader_charges": {"M": 3.17, "X": -0.48, "Y": -0.7, "H": 0.12}, "gap_at_Γ_eV": {"r²SCAN+rVV10": 5.19, "PBE0-D3(BJ)": 6.68}}, "products": {"distances_Å": {"M–Y": 2.04}, "Bader_charges": {"M": 3.2, "Y": -0.77}, "Y's_neighbours_Å": "Si 2.04", "gap_at_Γ_eV": {"r²SCAN+rVV10": 6.25, "PBE0-D3(BJ)": 7.78}}, "atoms_about_M_at_the_top_Å": "Si(M) 0.00 0.00 0.00; O -0.36 -1.55 -0.08; O -0.14 0.92 1.31; O -1.05 0.67 -1.06; H(H) 1.75 0.12 -0.33; C(X) 1.57 0.87 -1.25; H 1.15 1.85 -1.05; H 1.23 0.45 -2.20; Cl(Y) 2.22 -0.90 1.19; Si -1.41 1.12 2.32; H 2.66 0.96 -1.27; H 3.38 1.66 1.13; H 2.19 -3.41 -0.33; H 3.22 -0.36 3.96", "rates": {"25 °C": {"log10_prefactor_per_s": 11.9, "log10_rate_once_there_per_s": -19.0, "log10_rate_at_1_bar_per_s": -19.9, "its_range_over_the_methods": [-23.5, -19.9], "free_energy_of_reaction_eV": -0.96}, "400 °C": {"log10_prefactor_per_s": 11.9, "log10_rate_once_there_per_s": -1.8, "log10_rate_at_1_bar_per_s": -5.8, "its_range_over_the_methods": [-7.4, -5.8], "free_energy_of_reaction_eV": -0.9}, "900 °C": {"log10_prefactor_per_s": 11.9, "log10_rate_once_there_per_s": 4.0, "log10_rate_at_1_bar_per_s": -0.9, "its_range_over_the_methods": [-1.9, -0.9], "free_energy_of_reaction_eV": -0.79}}}}, {"cell": 2, "atoms_M_and_X": [11, 35], "chosen_for": "being typical", "outcome": "The path has one saddle.", "over_the_free_gas_and_the_bare_film_eV": {"before the top": {"r²SCAN+rVV10": -0.33, "r²SCAN": -0.14, "rev-vdW-DF2": -0.31, "PBE0-D3(BJ)": -0.32}, "top": {"r²SCAN+rVV10": 1.66, "r²SCAN": 1.83, "rev-vdW-DF2": 1.66, "PBE0-D3(BJ)": 1.76}, "products": {"r²SCAN+rVV10": -1.11, "r²SCAN": -1.12, "rev-vdW-DF2": -1.03, "PBE0-D3(BJ)": -1.05}}, "barrier_eV": {"r²SCAN+rVV10": 1.99, "r²SCAN": 1.98, "rev-vdW-DF2": 1.97, "PBE0-D3(BJ)": 2.08}, "r²SCAN+rVV10": {"zero-point_energies_to_add_eV": {"before the top": 0.06, "top": 0.06, "products": 0.08}, "top's_imaginary_wavenumber_with_the_rest_of_the_film_held_per_cm": 282, "bare_film": {"M's_neighbours_Å": "O 1.62, O 1.62, O 1.63, C 1.84", "X's_neighbours_Å": "H 1.09, H 1.10, H 1.10, Si 1.84", "angles_at_X_from_M_degrees": [111, 111, 112], "distances_Å": {"M–X": 1.84}, "Bader_charges": {"M": 3.17, "X": -0.77}, "gap_at_Γ_eV": {"r²SCAN+rVV10": 6.22, "PBE0-D3(BJ)": 7.7}}, "before the top": {"distances_Å": {"M–X": 1.84, "M–Y": 4.72, "Y–H": 1.3, "X–H": 3.72}, "Bader_charges": {"M": 3.17, "X": -0.77, "Y": -0.4, "H": 0.38}, "Y's_neighbours_Å": "H 1.30", "gap_at_Γ_eV": {"r²SCAN+rVV10": 6.25, "PBE0-D3(BJ)": 7.73}}, "top": {"distances_Å": {"M–X": 2.24, "M–Y": 2.78, "Y–H": 1.86, "X–H": 1.2}, "Bader_charges": {"M": 3.16, "X": -0.45, "Y": -0.71, "H": 0.09}, "gap_at_Γ_eV": {"r²SCAN+rVV10": 4.92, "PBE0-D3(BJ)": 6.38}}, "products": {"distances_Å": {"M–Y": 2.05}, "Bader_charges": {"M": 3.21, "Y": -0.78}, "Y's_neighbours_Å": "Si 2.05", "gap_at_Γ_eV": {"r²SCAN+rVV10": 6.27, "PBE0-D3(BJ)": 7.73}}, "atoms_about_M_at_the_top_Å": "Si(M) 0.00 0.00 0.00; O -0.25 1.49 0.51; O 1.30 -0.78 0.50; O -1.23 -0.93 0.47; H(H) 0.22 0.17 -1.80; C(X) -0.91 -0.16 -2.05; H -1.73 0.44 -1.66; H -1.12 -1.23 -2.07; Cl(Y) 1.85 1.07 -1.78; H -0.70 0.21 -3.06; H 4.39 1.68 -1.56", "rates": {"25 °C": {"log10_prefactor_per_s": 12.3, "log10_rate_once_there_per_s": -21.3, "log10_rate_at_1_bar_per_s": -23.4, "its_range_over_the_methods": [-26.3, -23.4], "free_energy_of_reaction_eV": -1.01}, "400 °C": {"log10_prefactor_per_s": 12.3, "log10_rate_once_there_per_s": -2.6, "log10_rate_at_1_bar_per_s": -7.3, "its_range_over_the_methods": [-8.6, -7.3], "free_energy_of_reaction_eV": -0.97}, "900 °C": {"log10_prefactor_per_s": 12.3, "log10_rate_once_there_per_s": 3.7, "log10_rate_at_1_bar_per_s": -1.7, "its_range_over_the_methods": [-2.4, -1.7], "free_energy_of_reaction_eV": -0.87}}}}, {"cell": 2, "atoms_M_and_X": [24, 44], "chosen_for": "a low top", "outcome": "The path has one saddle. The barrier counts from another minimum of the molecule's, which lies 0.04 eV under the path's start.", "over_the_free_gas_and_the_bare_film_eV": {"before the top": {"r²SCAN+rVV10": -0.42, "r²SCAN": -0.26, "rev-vdW-DF2": -0.43, "PBE0-D3(BJ)": -0.43}, "top": {"r²SCAN+rVV10": 1.42, "r²SCAN": 1.6, "rev-vdW-DF2": 1.43, "PBE0-D3(BJ)": 1.5}, "products": {"r²SCAN+rVV10": -1.09, "r²SCAN": -1.1, "rev-vdW-DF2": -1.02, "PBE0-D3(BJ)": -1.03}}, "barrier_eV": {"r²SCAN+rVV10": 1.84, "r²SCAN": 1.85, "rev-vdW-DF2": 1.86, "PBE0-D3(BJ)": 1.93}, "r²SCAN+rVV10": {"zero-point_energies_to_add_eV": {"before the top": 0.05, "top": 0.06, "products": 0.08}, "top's_imaginary_wavenumber_with_the_rest_of_the_film_held_per_cm": 273, "bare_film": {"M's_neighbours_Å": "O 1.61, O 1.63, O 1.63, C 1.84", "X's_neighbours_Å": "H 1.09, H 1.10, H 1.10, Si 1.84", "angles_at_X_from_M_degrees": [111, 111, 112], "distances_Å": {"M–X": 1.84}, "Bader_charges": {"M": 3.16, "X": -0.78}, "gap_at_Γ_eV": {"r²SCAN+rVV10": 6.22, "PBE0-D3(BJ)": 7.7}}, "before the top": {"distances_Å": {"M–X": 1.84, "M–Y": 4.66, "Y–H": 1.3, "X–H": 5.68}, "Bader_charges": {"M": 3.16, "X": -0.74, "Y": -0.4, "H": 0.37}, "Y's_neighbours_Å": "H 1.30", "gap_at_Γ_eV": {"r²SCAN+rVV10": 6.2, "PBE0-D3(BJ)": 7.69}}, "top": {"distances_Å": {"M–X": 2.22, "M–Y": 2.75, "Y–H": 1.88, "X–H": 1.21}, "Bader_charges": {"M": 3.16, "X": -0.41, "Y": -0.71, "H": 0.11}, "gap_at_Γ_eV": {"r²SCAN+rVV10": 5.0, "PBE0-D3(BJ)": 6.42}}, "products": {"distances_Å": {"M–Y": 2.04}, "Bader_charges": {"M": 3.2, "Y": -0.77}, "Y's_neighbours_Å": "Si 2.04", "gap_at_Γ_eV": {"r²SCAN+rVV10": 6.24, "PBE0-D3(BJ)": 7.73}}, "atoms_about_M_at_the_top_Å": "Si(M) 0.00 0.00 0.00; O 1.16 -1.03 0.29; O 0.24 1.56 0.25; O -0.31 -0.11 -1.59; H(H) -1.29 -0.49 1.18; C(X) -1.95 -1.02 0.32; H -1.55 -1.85 -0.25; H -2.58 -0.37 -0.28; Cl(Y) -0.38 0.06 2.72; H -2.55 -1.43 1.15; H 2.29 1.32 2.70; H -4.41 0.51 1.09", "rates": {"25 °C": {"log10_prefactor_per_s": 11.8, "log10_rate_once_there_per_s": -19.3, "log10_rate_at_1_bar_per_s": -19.7, "its_range_over_the_methods": [-22.5, -19.7], "free_energy_of_reaction_eV": -0.99}, "400 °C": {"log10_prefactor_per_s": 11.8, "log10_rate_once_there_per_s": -2.0, "log10_rate_at_1_bar_per_s": -5.6, "its_range_over_the_methods": [-6.9, -5.6], "free_energy_of_reaction_eV": -0.94}, "900 °C": {"log10_prefactor_per_s": 11.8, "log10_rate_once_there_per_s": 3.9, "log10_rate_at_1_bar_per_s": -0.8, "its_range_over_the_methods": [-1.5, -0.8], "free_energy_of_reaction_eV": -0.84}}}}, {"cell": 3, "atoms_M_and_X": [3, 43], "chosen_for": "being typical", "outcome": "The path has one saddle. The barrier counts from another minimum of the molecule's, which lies 0.02 eV under the path's start.", "over_the_free_gas_and_the_bare_film_eV": {"before the top": {"r²SCAN+rVV10": -0.37, "r²SCAN": -0.21, "rev-vdW-DF2": -0.36, "PBE0-D3(BJ)": -0.36}, "top": {"r²SCAN+rVV10": 1.65, "r²SCAN": 1.83, "rev-vdW-DF2": 1.65, "PBE0-D3(BJ)": 1.75}, "products": {"r²SCAN+rVV10": -1.02, "r²SCAN": -1.02, "rev-vdW-DF2": -0.94, "PBE0-D3(BJ)": -0.96}}, "barrier_eV": {"r²SCAN+rVV10": 2.02, "r²SCAN": 2.04, "rev-vdW-DF2": 2.0, "PBE0-D3(BJ)": 2.11}, "r²SCAN+rVV10": {"zero-point_energies_to_add_eV": {"before the top": 0.06, "top": 0.03, "products": 0.08}, "top's_imaginary_wavenumber_with_the_rest_of_the_film_held_per_cm": 376, "bare_film": {"M's_neighbours_Å": "O 1.62, O 1.63, O 1.63, C 1.83", "X's_neighbours_Å": "H 1.09, H 1.09, H 1.09, Si 1.83", "angles_at_X_from_M_degrees": [110, 110, 112], "distances_Å": {"M–X": 1.83}, "Bader_charges": {"M": 3.16, "X": -0.74}, "gap_at_Γ_eV": {"r²SCAN+rVV10": 6.33, "PBE0-D3(BJ)": 7.82}}, "before the top": {"distances_Å": {"M–X": 1.83, "M–Y": 4.8, "Y–H": 1.3, "X–H": 3.7}, "Bader_charges": {"M": 3.15, "X": -0.8, "Y": -0.39, "H": 0.37}, "Y's_neighbours_Å": "H 1.30", "gap_at_Γ_eV": {"r²SCAN+rVV10": 6.32, "PBE0-D3(BJ)": 7.85}}, "top": {"distances_Å": {"M–X": 2.15, "M–Y": 2.58, "Y–H": 1.77, "X–H": 1.24}, "Bader_charges": {"M": 3.17, "X": -0.52, "Y": -0.67, "H": 0.18}, "gap_at_Γ_eV": {"r²SCAN+rVV10": 5.38, "PBE0-D3(BJ)": 6.82}}, "products": {"distances_Å": {"M–Y": 2.03}, "Bader_charges": {"M": 3.2, "Y": -0.76}, "Y's_neighbours_Å": "Si 2.03", "gap_at_Γ_eV": {"r²SCAN+rVV10": 6.36, "PBE0-D3(BJ)": 7.87}}, "atoms_about_M_at_the_top_Å": "Si(M) 0.00 0.00 0.00; O -0.86 0.77 1.10; O 1.53 -0.44 0.23; O 0.14 1.13 -1.18; H(H) -0.86 -1.54 -0.29; C(X) -1.09 -1.15 -1.45; H -0.30 -1.09 -2.19; H -1.87 -0.40 -1.59; Cl(Y) -0.61 -2.11 1.37; H -1.56 -2.14 -1.52; H 1.46 -2.33 3.31", "rates": {"25 °C": {"log10_prefactor_per_s": 12.6, "log10_rate_once_there_per_s": -21.6, "log10_rate_at_1_bar_per_s": -22.9, "its_range_over_the_methods": [-25.8, -22.8], "free_energy_of_reaction_eV": -0.92}, "400 °C": {"log10_prefactor_per_s": 12.3, "log10_rate_once_there_per_s": -2.8, "log10_rate_at_1_bar_per_s": -7.1, "its_range_over_the_methods": [-8.4, -7.0], "free_energy_of_reaction_eV": -0.87}, "900 °C": {"log10_prefactor_per_s": 12.2, "log10_rate_once_there_per_s": 3.5, "log10_rate_at_1_bar_per_s": -1.6, "its_range_over_the_methods": [-2.3, -1.5], "free_energy_of_reaction_eV": -0.78}}}}], "run_times": ["r²SCAN+rVV10 relaxation of the film alone, in VASP, 3 runs (144 atoms): 348 to 541 s each on 16 vCPUs (AMD EPYC).", "a search for the reaction's paths with the learned potential PET-MAD and D3(BJ), 3 runs (146 atoms): 3,754 to 5,087 s each on 8 vCPUs (AMD EPYC, Intel Xeon).", "r²SCAN+rVV10 search for the saddle and its two sides, in VASP, with the learned potential PET-MAD choosing the steps, 6 runs (146 atoms): 3,001 to 5,212 s each on 16 vCPUs (AMD EPYC).", "r²SCAN+rVV10 relaxation of the products, in VASP, with the learned potential PET-MAD choosing the steps, 12 runs (141 atoms): 256 to 2,559 s each on 16 vCPUs (AMD EPYC, Intel Xeon).", "single points in r²SCAN+rVV10, then rev-vdW-DF2, then r²SCAN, then PBE0-D3(BJ), in VASP, 23 runs (2 to 146 atoms): 166 to 2,531 s each on 16 vCPUs (AMD EPYC, Intel Xeon).", "r²SCAN+rVV10 vibrations of the reacting atoms, by finite differences, in VASP, 24 runs (141 to 146 atoms): 820 to 4,199 s each on 16 vCPUs (AMD EPYC, Intel Xeon).", "r²SCAN+rVV10 single points with no spin, opposed spins and as a triplet, in VASP, 12 runs (141 to 146 atoms): 620 to 3,136 s each on 16 vCPUs (AMD EPYC, Intel Xeon).", "r²SCAN+rVV10 relaxation of the film once the gas is taken out, in VASP, with the learned potential PET-MAD choosing the steps, 6 runs (144 atoms): 397 to 1,507 s each on 16 vCPUs (AMD EPYC, Intel Xeon).", "r²SCAN+rVV10 relaxation and vibrations of the free gas, in VASP, 2 runs (2 to 5 atoms): 303 to 632 s each on 16 vCPUs (Intel Xeon)."]}